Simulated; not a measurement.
{"formula": "Sr5Ca3Mn5Ti3O24", "space_group": "P1", "property": "magnetic ordering temperature, exchange couplings and magnons", "method": {"name": "r²SCAN linear response, with a classical Monte Carlo", "program": "The DFT code and UppASD 6.0.2"}, "notes": ["These values belong to the calculated collinear order, which may well not be the real one, and another order would have others.", "The spins are turned slightly, with all the electrons free to relax, and the energy is mapped on E = −Σ J e·e over pairs of unit vectors, so a positive J favours parallel spins.", "The response leaves out the U with which the crystal was relaxed.", "The model leaves out anisotropy, which can hold a collinear order against a small gain.", "The Curie–Weiss temperature is much rougher than an ordering temperature, and can have the wrong sign where couplings compete.", "A coupling's neighbours are the number of such pairs that an atom of its first site has, on average.", "With the same couplings, quantum spins S would have mean-field and Curie–Weiss temperatures (S + 1)/S times as large as these classical ones.", "An element's sites are numbered as they come in the structure.", "The remaining notes are on the crystal's structure and ground state.", "In our tests on oxides, the gap in r²SCAN with a U missed measured ones by 0.5 eV on average, and was about as often too wide as too narrow.", "r²SCAN+U can choose the wrong magnetic order, or give one to a crystal that really has none."], "caution": "Some of these results are doubtful; see the notes after them.", "structure": {"cell": {"a": 7.633, "b": 7.629, "c": 7.619, "alpha": 90.01, "beta": 89.99, "gamma": 90.19}, "sites": [["Sr", "1a", 0, 0, 0], ["Sr", "1a", -0.0052, -0.0101, 0.4969], ["Sr", "1a", 0.5109, -0.0026, -0.0007], ["Sr", "1a", 0.5, 0.4883, 0.4956], ["Sr", "1a", 0.5039, 0.9877, 0.4962], ["Ca", "1a", 0.5201, 0.4971, -0.0005], ["Ca", "1a", 0.9987, 0.4986, 0.0002], ["Ca", "1a", 0.9897, 0.48, 0.4962], ["Mn", "1a", 0.25, 0.2456, 0.2479], ["Mn", "1a", 0.7528, 0.2455, 0.749], ["Mn", "1a", 0.7536, 0.7399, 0.2468], ["Mn", "1a", 0.7538, 0.7399, 0.749], ["Mn", "1a", 0.7528, 0.2453, 0.247], ["Ti", "1a", 0.2501, 0.2464, 0.7494], ["Ti", "1a", 0.25, 0.7383, 0.2471], ["Ti", "1a", 0.2501, 0.739, 0.7489], ["O", "1a", -0.0038, 0.2278, 0.7277], ["O", "1a", -0.0018, 0.7584, 0.7699], ["O", "1a", -0.0018, 0.752, 0.2258], ["O", "1a", 0, 0.2329, 0.2726], ["O", "1a", 0.2723, 0.2154, 0.4935], ["O", "1a", 0.2311, 0.4887, 0.2846], ["O", "1a", 0.241, 0.7702, 0.497], ["O", "1a", 0.226, 0.4923, 0.7104], ["O", "1a", 0.262, -0.0026, 0.2182], ["O", "1a", 0.2266, 0.2798, 0.002], ["O", "1a", 0.2702, 0.7, 0.998], ["O", "1a", 0.2664, 0.9938, 0.776], ["O", "1a", 0.5028, 0.2663, 0.2209], ["O", "1a", 0.5067, 0.269, 0.7719], ["O", "1a", 0.5083, 0.7273, 0.261], ["O", "1a", 0.5085, 0.7216, 0.7342], ["O", "1a", 0.7751, 0.2363, 0.9985], ["O", "1a", 0.7309, 0.7486, 0.9979], ["O", "1a", 0.7398, 0.9936, 0.2591], ["O", "1a", 0.734, 0.9933, 0.7363], ["O", "1a", 0.734, 0.2597, 0.4974], ["O", "1a", 0.7808, 0.4928, 0.7656], ["O", "1a", 0.773, 0.4927, 0.2291], ["O", "1a", 0.7773, 0.7221, 0.4973]], "relaxed_in": "r²SCAN+U (U = 1.7 eV on Mn and 1.4 eV on Ti)", "starting_structure": "a calculated one from the Materials Project"}, "values": {"curie_temperature_K": null, "mean_field_temperature_K": null, "curie_weiss_temperature_K": -217, "model_keeps_the_order": false, "magnon_bandwidth_meV": null, "mean_spins_with_what_they_induce_μB": {"Mn1": 2.97, "Mn2": 2.94, "Mn3": 2.94, "Mn4": 2.94, "Mn5": 2.92}, "chief_couplings": [{"pair": "Mn2–Mn4", "distance_Å": 3.77, "neighbours": 1, "spins": "opposed", "J_meV": -9.8}, {"pair": "Mn2–Mn4", "distance_Å": 3.86, "neighbours": 1, "spins": "opposed", "J_meV": -12.9}, {"pair": "Mn3–Mn5", "distance_Å": 3.77, "neighbours": 1, "spins": "opposed", "J_meV": -9.9}, {"pair": "Mn3–Mn5", "distance_Å": 3.86, "neighbours": 1, "spins": "opposed", "J_meV": -12.7}, {"pair": "Mn3–Mn4", "distance_Å": 3.79, "neighbours": 1, "spins": "opposed", "J_meV": -12.7}, {"pair": "Mn3–Mn4", "distance_Å": 3.83, "neighbours": 1, "spins": "opposed", "J_meV": -11.9}, {"pair": "Mn1–Mn5", "distance_Å": 3.8, "neighbours": 1, "spins": "opposed", "J_meV": -12.0}, {"pair": "Mn1–Mn5", "distance_Å": 3.84, "neighbours": 1, "spins": "opposed", "J_meV": -9.8}, {"pair": "Mn2–Mn5", "distance_Å": 3.79, "neighbours": 1, "spins": "opposed", "J_meV": -11.8}, {"pair": "Mn2–Mn5", "distance_Å": 3.82, "neighbours": 1, "spins": "opposed", "J_meV": -12.0}]}, "ground_state": {"method": "r²SCAN+U", "program": "dft", "energy_above_hull_meV_per_atom": 30, "magnetic_order": "ferrimagnetic", "kind_of_order_is_decided_in_this_method": false}, "notes_on_the_results": {"notes": ["In this calculation it is an insulator.", "All of one atom's couplings add up to: Mn1 +5.94, Mn2 +33.8, Mn3 +34.1, Mn4 +42.6, Mn5 +63.0 meV. In such a sum each counts as positive where it favours this order. The model fades them out between 7 and 14 Å, and each sum is of the faded ones, though the chief couplings are given whole. Couplings that aren't listed change these sums markedly. In the model, parallel spins lie 46 meV per spin above this order, with the structure held.", "Cooled in UppASD, the model ends in a spiral or canted state, 0.16 meV per spin below this order. That gain is 0.9% of the cooled state's energy. In that state the Mn1–Mn5 pairs at 3.80 Å that are opposed in this order have a mean cosine of −0.75, and the Mn1–Mn5 pairs at 3.84 Å that are opposed in this order have a mean cosine of −0.75.", "In a classical Monte Carlo (UppASD) the cooled state orders at 67 K, against 163 K in mean field. Since that state isn't the collinear order that was calculated, neither of its temperatures is given as a value. In a ferrimagnet the Curie–Weiss temperature describes only the susceptibility far above the transition, and says little about the transition itself.", "The response is on a k-mesh of 48 points, with a smearing of 0.05 eV.", "For Cr, Mn, Fe and Ni, r²SCAN's couplings are usually too strong (judging by Alaei et al., arXiv:2504.15764). Classical spins order too low, which partly hides that in the temperature.", "The remaining notes are on the crystal's structure and ground state.", "The magnetic order is undecided, since the lowest states are too close to rank with confidence.", "In rougher runs, whose k-points may differ, another magnetic order lies only 1.7 meV per Mn above the one that is given, and has a gap in r²SCAN+U that is about 0.3 eV narrower."]}, "run_times": {"this_property": ["r²SCAN single point (40 atoms, 36 k-points, spin-polarised, light settings): 61 s on 16 vCPUs (Intel Xeon).", "r²SCAN single point with exchange couplings (40 atoms, 48 k-points, spin-polarised): 18 min on 16 vCPUs (Intel Xeon).", "UppASD, classical Heisenberg Monte Carlo temperature scan with the model's ground state (5 spins and 317 couplings per cell, supercells of some thousands of spins): 3.8 min on 2 vCPUs (AMD EPYC).", "Together these used 5.3 vCPU-hours."]}}